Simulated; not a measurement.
{"formula": "LaSiP3", "space_group": "P2_1/c", "property": "point defect", "of": {"defect": "interstitial H"}, "method": {"name": "DD-RSH-CAM supercell at one k-point, with the atoms held where r²SCAN left them after a search in PBEsol, and corrected for its size", "program": "VASP 6.6.1, with our DFT code for the band gap and the permittivities, and pydefect 0.10.1 for the correction"}, "notes": ["Charges from +1 to −1 were calculated, in a supercell of 80 atoms whose images lie 11.4 Å apart. There, at one mean-value k-point, away from Γ, VASP relaxed 13 defect structures with PBEsol, and then, with r²SCAN, the best at each charge that the defect held. A relaxation stops, often at its first step in the second functional, once it is predicted to gain under 4 meV more in the first or 8 meV in the second, and that gain is counted. One that runs out of steps may have up to 50 meV left. The size correction (after Kumagai and Oba) uses a static permittivity of 17.0 to 19.3 by axis.", "Only its likeliest places were calculated, so a lower one may have been missed. Only the nearest neighbours are listed, so longer bonds may be left out."], "caution": "Some of these results are doubtful; see the notes after them.", "structure": {"cell": {"a": 4.359, "b": 12.88, "c": 7.904, "beta": 93.62}, "sites": [["La", "4e", 0.1724, 0.1876, 0.0402], ["Si", "4e", 0.4724, 0.5542, 0.82], ["P", "4e", 0.1601, 0.058, 0.4555], ["P", "4e", 0.3213, 0.7099, 0.7429], ["P", "4e", 0.3321, 0.526, 0.3986]], "relaxed_in": "r²SCAN", "starting_structure": "a calculated one from the Open Quantum Materials Database"}, "values": {"host_band_gap_eV": 1.21, "stable_charges": [1, -1], "transition_levels": [{"charges": "+1/-1", "above_valence_band_eV": 0.95, "below_conduction_band_eV": 0.26}]}, "ground_state": {"method": "r²SCAN", "program": "our DFT code", "energy_above_hull_meV_per_atom": 5, "magnetic_order": "none"}, "notes_on_the_results": {"notes": ["VASP then ran DD-RSH-CAM on three of the defect's structures and on the perfect cell, with the atoms held. Those are the states that were stable in r²SCAN or might become so, and the hybrid hasn't tested any other charge. The valence-band top is the perfect cell's highest level, moved by r²SCAN's step from its k-point to the true top, and the gap of 1.2 eV is DD-RSH-CAM's by our DFT code. DD-RSH-CAM's share of exact exchange falls from 100% at short range to 9% at long range, which is the inverse of the crystal's electronic permittivity, and is half way between at 0.4 Å.", "As the Fermi level rises through the gap, the defect's charge goes from +1 to −1. (+1/−1) lies 0.95 eV above the valence-band top and 0.26 eV below the conduction-band bottom. It takes more than one electron at once (negative U), and there the charge 0 lies 0.23 eV higher by a hydrogen-like estimate.", "Counting from the valence-band top, the study from r²SCAN's energies, in HSE06's gap of 1.3 eV, has (+1/−1) at 0.98 eV. That puts (+1/−1) 0.29 eV below HSE06's conduction-band bottom.", "At a charge of +1, it has 1 P at 1.44 Å. At a charge of −1, it has 1 P at 1.64 Å.", "Much of the conduction-band bottom lies on La, whose 4f levels r²SCAN misplaces, so the defect's levels are less sure than usual.", "The remaining notes are on the crystal's structure and ground state.", "The crystal lies 5 meV per atom above another structure of this formula, one from the Materials Project in space group Pna2_1.", "At its size, the gap in r²SCAN is typically 20 to 40% too narrow, by our tests, and can be under half the real one."], "on_the_method": {"known_error": "This sort of defect wasn't checked systematically, but donors' levels deeper than 0.1 eV were 0.4 eV from measured ones on average, and anion vacancies' 0.2 eV."}}, "run_times": {"this_property": ["Our DFT code, r²SCAN DFPT permittivity and Born charges with their ground state (20 atoms, 56 k-points, further k-points of its own for the field's response): 1.9 min on 16 vCPUs (AMD EPYC).", "Our DFT code, RPA@r²SCAN dielectric matrix at one q-point with its ground state (20 atoms, 2 k-points, 1,847 empty bands, 150 eV screening cutoff): 62 s on 16 vCPUs (AMD EPYC).", "Our DFT code, DD-RSH-CAM single point (20 atoms, 54 k-points): 2.7 min on 32 vCPUs (AMD EPYC).", "Our DFT code, DD-RSH-CAM's screened stand-in single point with band energies (20 atoms, 54 k-points, bands at 5 k-points): 5.0 min on 32 vCPUs (AMD EPYC).", "Our DFT code, r²SCAN single point (20 atoms, 24 k-points): 12 s on 4 vCPUs (AMD EPYC).", "Our DFT code, HSE06 single point with band energies (20 atoms, 54 k-points, bands at 5 k-points): 4.9 min on 32 vCPUs (AMD EPYC).", "Our DFT code, r²SCAN single point with band energies (20 atoms, 48 k-points, bands at 4 k-points): 16 s on 4 vCPUs (AMD EPYC).", "Our DFT code, r²SCAN DFPT Γ-point phonons, permittivity and Born charges with their ground state (20 atoms, 56 k-points, further k-points of its own for the field's response): 2.0 min on 16 vCPUs (AMD EPYC).", "pydefect, finite-size charge corrections, 18 runs: 2 to 4 s each on 4 vCPUs, summing to 51 s.", "Its runs, timed or not, include those on the perfect crystal, and the semilocal search for the defect's structures."]}}